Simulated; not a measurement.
{"film": "amorphous In–Ga–Zn oxide (In:Ga:Zn = 5:1:6)", "defect": "one H in an oxygen vacancy", "method": "Plane-wave PAW DFT in VASP 6.6.1, with the potentials In_d, Ga_d_GW, Zn, O and H, at 450 eV, in a periodic amorphous cell of about 72 metal atoms, made self-consistent at the one k-point (¼, ¼, ¼). Each run begins with a rough one in PBEsol, which in a charged cell gives a BRMIX warning, as it starts from neutral atoms. Every run is a single point at a structure that r²SCAN relaxed in our DFT code, in a cell that a learned potential had quenched. A defect's structure is a minimum from a search about one site. It needn't be the lowest there, nor its charge the stable one. The cell has one defect for about 100 O, and a uniform background cancels any charge. Its O are matched to the perfect film's by the least movement, which also names any vacant site, and a distance from the defect is from the nearest of that site and its H. r²SCAN and LAK are meta-GGAs, and HSE06 is a screened hybrid. A shift is a core electron's binding energy, as XPS sees it, less its element's mean in the perfect cell. An initial-state shift has no hole, and is that of the depth of r²SCAN's 1s level, for the metals too. A shift with the hole comes from the cost in total energy of taking an electron from one atom's O 1s, In 3d, Ga 2p or Zn 2p shell and out of the cell, while the valence electrons relax, without spin, and the atoms and the other core electrons are held. That cost less the 1s level's depth is set against its mean over eight O, or two atoms of that metal, drawn at random from the perfect cell, and the difference is added to the initial-state shift. A defect's cell is aligned with the perfect one on the levels of the half of the atoms that lie furthest from the defect. The atoms described are any hydroxyl's O, the nearest metal to any H on metal and, where electrons are trapped, the nearby metal or pair of metals whose spheres gain most s electrons in r²SCAN. Beside an H, those must also match the metals that hold the electrons in our DFT code. If that leaves no O or no metal, the most changed one is added, which is that within 4 Å whose 1s level the defect moves most, up or down. In, Ga and Zn count as bonded to O within 2.65, 2.35 and 2.5 Å, and to H within 2.45, 2.2 and 2.25, and H to O within 1.3.", "film's_making": "The film is modelled by 7 cubic, periodic and stoichiometric cells of 162 atoms, with no surface and no hydrogen of their own. A learned potential cooled each from a melt, at 10 K/ps from 1,900 to 700 K, at no pressure. 1 more of this film's cells was dropped for beginning to crystallise. r²SCAN relaxed the cells to zero pressure, though a cube keeps a shear stress of about 1 GPa, and aged them: it put a vacancy (neutral, and +2) or a proton at each O, or a hydride beside each metal atom, relaxed, undid that and relaxed again, and kept any form that was over 0.04 eV lower with no O–O or metal–metal bond. A wider search can still find lower ones. A sputtered or ALD film isn't made so, and its structure may differ.", "known_errors": "An initial-state shift can have the wrong sign beside a defect: in our first 450 or so defects, r²SCAN's hole added 0.4 to 1.0 eV at a hydroxyl, and took 0.3 to 1.0 eV from a metal with trapped electrons, 0.2 ± 0.1 from a hydride's metal and 0.1 ± 0.2 from an O beside a vacancy. Beside a charged defect that was alone, with no free carriers, the shifts would be roughly 0.2 eV higher for each positive charge and lower for each negative one, which can be 100% of them, and that isn't added. The few drawn atoms leave the zero of the shifts with a hole unsure by about 0.04 eV, or 8% of a shift of 0.5 eV. In five defects' cells, a cutoff of 600 eV or four k-points moved r²SCAN's shifts by at most 0.01 eV, or 2% of their mean size. Between gases, such shifts were within about 5% of those of PySCF with all electrons, though each metal had only two or three gases. No larger cell was tried, and no second code has repeated a film.", "lab_check": "Against hydroxyls' measured O 1s shifts in eight crystalline hydroxides and oxyhydroxides, r²SCAN's were 14% (0.16 eV) off on average, mostly too small, which passes our bar of 25%. LAK's and HSE06's were 12% off. In amorphous InGaZnO₄, ZnGa₂O₄ and ZnAl₂O₄, seven separations of O 1s from a metal's line, less the same in that metal's own oxide, were 92% (0.23 eV) off in r²SCAN, which misses that bar, though the sources themselves scatter by 0.1 to 0.3 eV. The shifts of metal–metal bonds in GaSe and InSe had the right sign and were 33% too small, but are too few for a test. No shift at a vacancy or a hydride was checked.", "series": "XPS shifts: single H atoms in oxygen vacancies in amorphous In–Ga–Zn oxide (In:Ga:Zn = 5:1:6)", "cell": {"name": "cell 3, site 79", "atoms_with_no_defect": "In30 Ga6 Zn36 O90", "side_Å": 12.78, "film's_density_g/cm³": 6.14}, "charge": "−1", "hydrogen_is": "H on metal", "metals_about_the_vacant_site_in_the_perfect_film": "In2Zn2", "atoms_within_4_Å_of_the_defect_or_described_below,_by_their_numbers_in_this_cell,_xyz_in_Å": "the vacant site: 0.31 0.20 -0.87; H 161: 0.00 0.00 0.00; Zn 39: 0.33 -1.60 -0.11; Zn 65: 1.22 0.62 0.92; In 14: -0.84 1.92 -1.18; In 8: 0.50 0.46 -3.15; O 82: 0.04 2.34 0.72; O 92: -0.79 -2.12 1.51; O 89: -0.33 -2.42 -1.65; O 158: 2.27 -1.64 0.22; O 93: 1.30 -0.20 2.73; Zn 40: -0.53 -0.89 2.98; O 72: 3.16 1.09 -2.12; O 140: -2.81 1.55 -0.64; O 117: 2.72 1.80 0.80; O 121: -1.61 0.81 2.83; O 81: -3.23 -0.70 0.82; O 116: 2.00 -0.97 -3.61; Ga 31: -3.44 -0.12 -0.93; In 6: 3.61 -1.09 -1.83; O 95: -2.89 -0.70 -2.61; Ga 32: -2.63 -2.46 1.07; In 4: -0.36 2.42 2.85; Zn 62: -2.07 -2.41 -2.38; Ga 35: 4.00 1.53 -0.50; Zn 71: 1.54 3.60 0.76", "about_this_form": ["Its H is bonded as at charge +1, and metals nearby trap the two further electrons. Except in Ga-rich films with no In, such forms nearly always lie over their site's form at +1 in HSE06, even with the Fermi level at the conduction edge.", "The film doesn't go back once this defect is undone, so its changes include a lasting rearrangement."], "atoms": [{"line": "O 1s of atom 72", "is": "the most changed O within 4 Å", "neighbours_(and_how_many_O_each_metal_has)": "Ga at 1.88 Å (4 O), In at 2.11 Å (5 O), In at 2.25 Å (6 O)", "from_the_defect_Å": 3.24, "in_the_perfect_film": "Ga at 1.90 Å (4 O), In at 2.14 Å (5 O), In at 2.22 Å (4 O), In at 2.41 Å (5 O)", "moved_from_there_Å": 0.32, "initial-state_shift_in_r²SCAN_eV": 0.01, "of_which_the_change_from_the_perfect_film_eV": -0.42, "shift_with_the_hole_eV": {"r²SCAN": -0.05, "LAK": -0.02, "HSE06": -0.01}}, {"line": "Zn 2p of atom 39", "is": "the nearest metal to an H on metal", "neighbours": "O at 1.87, 1.97 and 2.03 Å; H at 1.63 Å; nearest metal Zn at 2.60 Å", "from_the_defect_Å": 1.63, "in_the_perfect_film": "O at 1.87, 1.97, 1.99 and 2.03 Å; nearest metal Zn at 2.66 Å", "moved_from_there_Å": 0.11, "initial-state_shift_in_r²SCAN_eV": 0.56, "of_which_the_change_from_the_perfect_film_eV": 0.7, "shift_with_the_hole_eV": {"r²SCAN": 0.16, "LAK": 0.11, "HSE06": 0.16}}, {"line": "In 3d of atom 14", "is": "a metal with a share of the trapped electrons", "neighbours": "O at 2.07, 2.11 and 2.14 Å; H at 2.40 Å; nearest metal In at 2.79 Å", "from_the_defect_Å": 2.09, "in_the_perfect_film": "O at 2.07, 2.09, 2.11, 2.12 and 2.19 Å; nearest metal Zn at 3.06 Å", "moved_from_there_Å": 0.24, "s_electrons_gained_in_r²SCAN": 0.11, "initial-state_shift_in_r²SCAN_eV": 0.29, "of_which_the_change_from_the_perfect_film_eV": 0.71, "shift_with_the_hole_eV": {"r²SCAN": -0.16, "LAK": -0.2, "HSE06": -0.16}}, {"line": "In 3d of atom 8", "is": "a metal with a share of the trapped electrons", "neighbours": "O at 2.12, 2.12 and 2.20 Å; nearest metal In at 2.79 Å", "from_the_defect_Å": 2.3, "in_the_perfect_film": "O at 1.98, 2.02, 2.12 and 2.22 Å; nearest metal In at 3.15 Å", "moved_from_there_Å": 0.78, "s_electrons_gained_in_r²SCAN": 0.11, "initial-state_shift_in_r²SCAN_eV": 0.41, "of_which_the_change_from_the_perfect_film_eV": 0.32, "shift_with_the_hole_eV": {"r²SCAN": -0.06, "LAK": -0.07, "HSE06": -0.05}}], "other_atoms_within_4_Å": {"columns": "the atom (and its neighbours), its distance from the defect in Å, its initial-state shift in r²SCAN, and the change in that from the perfect film, in eV", "rows": ["Zn 65 (3 O and 1 H, was 4 O) 1.65 0.88 0.65", "O 82 (In2Zn2) 2.45 0.01 0.14", "O 92 (InGaZn2) 2.72 0.52 -0.03", "O 89 (Zn3) 2.81 -0.38 0.34", "O 158 (In2Zn2, was InZn2) 2.81 -0.01 0.24", "O 93 (InZn3) 3.03 0.39 0.12", "Zn 40 (4 O) 3.16 0.38 0.04", "O 140 (InGaZn) 3.27 -0.46 0.10", "O 117 (GaZn3) 3.35 0.25 0.10", "O 121 (In2Zn2) 3.36 0.22 0.08", "O 81 (InGa2) 3.41 -0.06 -0.07", "O 116 (In3Zn, was In2Zn) 3.42 0.15 0.42", "Ga 31 (4 O) 3.57 -0.16 -0.07", "In 6 (6 O, was 5 O) 3.68 0.21 0.06", "O 95 (GaZn2, was InGaZn2) 3.75 -0.04 -0.35", "Ga 32 (5 O) 3.75 0.07 0.02", "In 4 (5 O) 3.76 0.12 0.08", "Zn 62 (4 O) 3.84 0.24 0.06", "Ga 35 (4 O) 3.94 -0.35 -0.19", "Zn 71 (5 O) 3.96 -0.01 0.01"]}, "initial-state_shifts_in_r²SCAN_of_the_cell's_89_O": {"mean_change_from_the_perfect_film_of_the_12_within_4_Å_eV": 0.06, "greatest_eV": {"here": 0.92, "at_the_same_sites_in_the_perfect_film": 0.88}, "number_over_+0.8_eV": {"here": 1, "at_the_same_sites_in_the_perfect_film": 2}}, "rough_addition_to_the_shifts_beside_the_defect_if_it_were_alone,_with_no_background_or_free_carriers,_as_a_point_charge_in_the_film's_calculated_static_permittivity_eV": -0.19, "mean_seconds_for_one_hole_on_16_vCPUs,_with_the_last_two_starting_from_r²SCAN's_orbitals": {"the start in PBEsol": 238, "r²SCAN": 372, "LAK": 448, "HSE06": 2442}, "run_times": ["r²SCAN ground state, with core levels and field gradients, in VASP, 2 runs (162 atoms): 588 to 837 s each on 16 vCPUs (AMD EPYC).", "single points with a core hole in r²SCAN, then LAK, then HSE06, in VASP, 4 runs (162 atoms): 3,083 to 4,454 s each on 16 vCPUs (AMD EPYC, Intel Xeon).", "LAK ground state, with core levels and field gradients, in VASP (162 atoms): 481 s on 16 vCPUs (Intel Xeon).", "HSE06 ground state, with core levels and field gradients, in VASP (162 atoms): 3,958 s on 16 vCPUs (Intel Xeon)."]}